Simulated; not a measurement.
{"formula": "MgAu2O4", "space_group": "I4_1/a", "property": "Seebeck coefficient against doping and temperature", "of": {"carriers": "electrons"}, "method": {"name": "Boltzmann equation at a constant relaxation time, on r²SCAN's bands with spin–orbit coupling", "program": "The DFT code and BoltzTraP2 26.3.1", "known_error": "In our only tests with gaps over 1 eV in r²SCAN, on three oxides and TiCoSb, whose gaps reach 2.2 eV, it fell short of all 14 measured coefficients, typically by a third."}, "notes": ["BoltzTraP2 interpolated the bands from 397 k-points that symmetry leaves distinct, and misses further points near the edges by about 1 meV.", "Each mass is that of one parabolic band with as many electrons and the same conductivity or Seebeck coefficient.", "The values without an axis are for grains of all orientations side by side.", "While one sign of carrier conducts, the coefficient depends on how the relaxation time changes with energy, and not on its length. The second set of values has scattering in proportion to the density of states, which in doped crystals missed measurements by more, nearly always falling short, and sometimes had the wrong sign.", "Doping only moves the Fermi level in the static crystal's bands, which is crude at 10²¹ per cm³. Phonon drag and polarons are left out, and whether the crystal can be so doped or so heated isn't calculated.", "The remaining notes are on the crystal's structure and ground state.", "In our tests on compounds of Rh, Ir, Pd, Pt or Au with oxygen or a halogen, the gap in r²SCAN was typically 30 to 50% narrower than HSE06's, which may itself be too wide.", "With spin–orbit coupling a gap in r²SCAN is usually too narrow, so it needn't be nearer the real one than the gap without."], "caution": "Some of these results are doubtful; see the notes after them.", "structure": {"origin_choice": 2, "cell": {"a": 5.697, "c": 10.212}, "sites": [["Mg", "4a", 0, 0.25, 0.125], ["Au", "8d", 0, 0, 0.5], ["O", "16f", 0.1852, 0.0607, 0.3351]], "relaxed_in": "r²SCAN", "starting_structure": "a guess, made by putting other elements into another crystal's structure, and relaxing or resizing it with learned potentials"}, "values": {"net_doping_per_cm3": [1e+18, 1e+19, 1e+20, 1e+21], "seebeck_coefficient_microvolt_per_K": {"300 K": [-682, -484, -290, -124], "600 K": [-770, -572, -374, -183], "900 K": [-800, -604, -406, -207]}, "seebeck_coefficient_with_scattering_by_density_of_states_microvolt_per_K": {"300 K": [-623, -425, -234, -82], "600 K": [-720, -522, -326, -146], "900 K": [-765, -569, -372, -180]}, "seebeck_coefficient_by_axis_microvolt_per_K": {"a": {"300 K": [-672, -474, -280, -112], "600 K": [-754, -556, -358, -166], "900 K": [-783, -587, -389, -191]}, "c": {"300 K": [-703, -505, -311, -145], "600 K": [-797, -599, -401, -206], "900 K": [-824, -626, -428, -227]}}, "conductivity_over_relaxation_time_1e18_per_ohm_m_s": {"300 K": [0.0071, 0.071, 0.71, 7.2], "600 K": [0.007, 0.07, 0.7, 6.9], "900 K": [0.0064, 0.064, 0.64, 6.2]}, "conductivity_over_relaxation_time_by_axis_1e18_per_ohm_m_s": {"a": {"300 K": [0.0074, 0.074, 0.73, 6.9], "600 K": [0.0065, 0.065, 0.65, 6.1], "900 K": [0.0056, 0.055, 0.55, 5.1]}, "c": {"300 K": [0.0066, 0.066, 0.67, 7.8], "600 K": [0.0079, 0.08, 0.8, 8.6], "900 K": [0.0082, 0.082, 0.82, 8.4]}}, "undoped_seebeck_coefficient_microvolt_per_K": {"900 K": 692}, "undoped_seebeck_coefficient_with_scattering_by_density_of_states_microvolt_per_K": {"900 K": 785}, "undoped_seebeck_coefficient_by_axis_microvolt_per_K": {"a": {"900 K": 865}, "c": {"900 K": -928}}, "undoped_conductivity_over_relaxation_time_1e18_per_ohm_m_s": {"900 K": 0.0005}, "undoped_conductivity_over_relaxation_time_by_axis_1e18_per_ohm_m_s": {"a": {"900 K": 0.00068}, "c": {"900 K": 0.00015}}, "undoped_carriers_of_each_sign_per_cm3": {"900 K": 1.6e+16}, "fermi_level_above_the_conduction_band_bottom_eV": {"300 K": [-0.14, -0.08, -0.02, 0.08], "600 K": [-0.33, -0.21, -0.09, 0.05], "900 K": [-0.55, -0.37, -0.19, 0.01]}, "conductivity_mass_in_electron_masses": {"300 K": [4.0, 4.0, 4.0, 3.9], "600 K": [4.0, 4.0, 4.0, 4.1], "900 K": [4.4, 4.4, 4.4, 4.5]}, "seebeck_mass_in_electron_masses": {"300 K": [4.3, 4.3, 4.3, 4.7], "600 K": [4.3, 4.3, 4.3, 4.1], "900 K": [3.6, 3.6, 3.6, 3.4]}, "highest_power_factor_over_relaxation_time_1e10_W_per_m_K2_s": {"300 K": 11, "600 K": 23, "900 K": 27}, "doping_at_that_power_factor_per_cm3": {"300 K": 1e+21, "600 K": 1e+21, "900 K": 1e+21}, "seebeck_coefficient_at_that_power_factor_microvolt_per_K": {"300 K": -124, "600 K": -183, "900 K": -207}, "gap_of_these_bands_eV": 1.71}, "ground_state": {"method": "r²SCAN", "program": "dft", "energy_above_hull_meV_per_atom": 0, "magnetic_order": "none"}, "notes_on_the_results": {"notes": ["The bands have a gap of 1.71 eV, against a gap of 1.86 eV without spin–orbit coupling.", "Within 0.3 eV of their bottom, the conduction bands have minima at Γ (one valley).", "The undoped values hang on the gap, and the coefficient above all on the assumption that electrons and holes have the same relaxation time. At 900 K they hold only for a perfect crystal, since a real one's defects can outnumber so few carriers. At 900 K the coefficient can be tens of μV/K off, since the sums count no state over 18 kT from the Fermi level. At 300 and 600 K the gap is too wide for the sums to give them.", "The highest power factor is sought among the dopings of 10¹⁷ to 10²¹ per cm³ that give the coefficient the carriers' own sign, and leave the Fermi level within 0.5 eV of the gap. At 300, 600 and 900 K it is still rising at one of those limits."]}, "run_times": {"this_property": ["r²SCAN+SOC single point with band energies, 3 runs (14 atoms, 4×4×4 k-mesh): from 11 s (bands at 39 k-points) to 44 s (bands at 262 k-points) on 16 vCPUs (Intel Xeon), summing to 82 s.", "BoltzTraP2, band interpolation and Boltzmann transport (14 atoms, 10 bands, 397 irreducible k-points): 5 s on 4 vCPUs (AMD EPYC).", "BoltzTraP2, band interpolation and search for valleys (14 atoms, 10 bands, 397 irreducible k-points): 3 s on 4 vCPUs (AMD EPYC).", "Together these used 22 vCPU-minutes."]}}